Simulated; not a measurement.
{"material": "amorphous Si₀.₈Dy₀.₂O₁.₉ on 4H-SiC", "family": "amorphous insulators on GaN and silicon carbide", "design": {"channel": "4H-SiC", "host": "Si", "guest": "Dy", "share": 0.2, "nitrogen": 0}, "what": "one periodic stack of amorphous Si₀.₈Dy₀.₂O₁.₉ and 4H-SiC(0001), with two interfaces", "formula": "Dy8C120H24O88Si152", "method": "Quenched from the melt with the learned potential PET-MAD, and partly relaxed in r²SCAN (our DFT code) with the channel's inner planes held. The barriers use this stack's line-up, HSE06 edges for the channel, and dielectric-dependent PBE0 edges for the vibrating glass. The channel is two mirrored halves, whose backs are capped with hydrogen and face each other across a gap.", "check_against_measurements": {"summary": "Barriers for holes were compared with 18 photoemission values from three groups, mostly of simple oxides on GaN. A change of insulator within one group's values was 0.63 eV off, against 1.03 eV for predicting no change, but among the metal oxides alone it was hardly better than predicting no change. Barriers for electrons failed the same check (1.6 eV off, no better than no change), and oxynitrides, the interface's own dipole and the other properties are unchecked.", "properties": {"barrier for holes": {"bar": "missed, with an error in a change of 0.63 eV, where 0.5 was allowed and predicting no change gives 1.03", "least_change_taken_as_resolved": "0.65 eV"}}, "failed": {"barrier for electrons": "an error in a change of 1.63 eV, against a bar of 0.50 and 1.60 for predicting no change"}}, "known_limit": "Against 12 measured cases on GaN and SiC, ten of this method's conduction edges were within about 0.8 eV, as often high as low. MgO's was about 3 eV too low, and that of an oxide of Al and Ti 1.5 eV too high. So a change in the barrier for electrons between insulators was no better than predicting none. Where our DFT code holds a lanthanide's 4f shell in the core, it uses pslibrary's PAW files with an added f projector. That projector was set by agreement with VASP, so a repeat in VASP isn't wholly independent.", "caveats": ["The learned potential treated Dy as Y. DFT has Dy with its 4f shell in the core, so the edges leave out any 4f levels.", "By our own rule, a cell is partly crystallised if its cations' strongest Bragg peak is over half a perfect crystal's. Glassy ones have 0.15 to 0.4 of it, and some lie between.", "The hybrid's gaps of these glasses can miss those of real films by about 2 eV either way. Silica's is 9.9 eV against a measured 8.9 (Afanas'ev and Stesmans, 2000), and MgO's barriers on GaN are 2.3 eV for holes and 0.1 for electrons, against a measured 1.2 and 2.8 (Supardan and colleagues, 2019)."], "against_photoemission": "This very pair wasn't compared. In the check's SiO₂ on 4H-SiC, the insulator's conduction edge over the channel's valence edge is 0.13 eV above one group's measured value, and the barrier for holes is 0.88 eV above one group's measured value. This design may miss by another amount.", "quench_ps": 13.8, "partly_crystallised": false, "strongest_bragg_peak_of_the_cations": 0.185, "barriers_ev": {"electrons": 2.714, "holes": 2.418}, "r2scan_gap_at_one_k_point_ev": 1.238, "largest_force_left_ev_angstrom": 0.088, "structure_from_learned_potential": {"lattice_angstrom": [[9.228, 5.328, 0.0], [-9.228, 5.328, 0.0], [0.0, 0.0, 48.837]], "sites_fractional": [["Si", 0.9959, 0.5031, 0.5599], ["Si", 0.1615, 0.8345, 0.5644], ["Si", 0.9971, 0.0089, 0.562], ["Si", 0.1611, 0.3351, 0.5614], ["Si", 0.3282, 0.6687, 0.5625], ["Si", 0.3304, 0.1656, 0.562], ["Si", 0.4909, 0.4967, 0.561], ["Si", 0.6678, 0.8312, 0.5623], ["Si", 0.4983, 0.0019, 0.5612], ["Si", 0.6657, 0.3383, 0.5613], ["Si", 0.8281, 0.6679, 0.5591], ["Si", 0.8294, 0.1697, 0.5592], ["C", 0.1638, 0.67, 0.5489], ["C", 0.3294, 0.9986, 0.5491], ["C", 0.1657, 0.1699, 0.5486], ["C", 0.3273, 0.5012, 0.5488], ["C", 0.5001, 0.8334, 0.5498], ["C", 0.497, 0.3329, 0.5488], ["C", 0.6602, 0.6641, 0.548], ["C", 0.8288, 0.0004, 0.548], ["C", 0.6635, 0.1706, 0.5483], ["C", 0.83, 0.5029, 0.547], ["C", 0.9962, 0.8384, 0.5498], ["C", 0.9975, 0.3365, 0.5474], ["Si", 0.1666, 0.6678, 0.5101], ["Si", 0.3322, 0.9993, 0.5102], ["Si", 0.1666, 0.1671, 0.5099], ["Si", 0.3318, 0.5001, 0.5099], ["Si", 0.5001, 0.8331, 0.5103], ["Si", 0.4995, 0.333, 0.5098], ["Si", 0.6653, 0.6661, 0.5094], ["Si", 0.8324, 0.9995, 0.5096], ["Si", 0.6659, 0.1675, 0.5095], ["Si", 0.8327, 0.5004, 0.5089], ["Si", 1.0, 0.8348, 0.5102], ["Si", 0.0002, 0.3342, 0.5092], ["C", 0.1667, 0.5, 0.4968], ["C", 0.3333, 0.8333, 0.4968], ["C", 0.1667, 1.0, 0.4968], ["C", 0.3333, 0.3333, 0.4968], ["C", 0.5, 0.6667, 0.4968], ["C", 0.5, 0.1667, 0.4968], ["C", 0.6667, 0.5, 0.4968], ["C", 0.8333, 0.8333, 0.4968], ["C", 0.6667, 1.0, 0.4968], ["C", 0.8333, 0.3333, 0.4968], ["C", 0.0, 0.6667, 0.4968], ["C", 0.0, 0.1667, 0.4968], ["Si", 0.1667, 0.5, 0.458], ["Si", 0.3333, 0.8333, 0.458], ["Si", 0.1667, 1.0, 0.458], ["Si", 0.3333, 0.3333, 0.458], ["Si", 0.5, 0.6667, 0.458], ["Si", 0.5, 0.1667, 0.458], ["Si", 0.6667, 0.5, 0.458], ["Si", 0.8333, 0.8333, 0.458], ["Si", 0.6667, 1.0, 0.458], ["Si", 0.8333, 0.3333, 0.458], ["Si", 0.0, 0.6667, 0.458], ["Si", 0.0, 0.1667, 0.458], ["C", 0.1667, 0.6667, 0.4451], ["C", 0.3333, 0.0, 0.4451], ["C", 0.1667, 0.1667, 0.4451], ["C", 0.3333, 0.5, 0.4451], ["C", 0.5, 0.8333, 0.4451], ["C", 0.5, 0.3333, 0.4451], ["C", 0.6667, 0.6667, 0.4451], ["C", 0.8333, 0.0, 0.4451], ["C", 0.6667, 0.1667, 0.4451], ["C", 0.8333, 0.5, 0.4451], ["C", 0.0, 0.8333, 0.4451], ["C", 0.0, 0.3333, 0.4451], ["Si", 0.1667, 0.6667, 0.4065], ["Si", 0.3333, 0.0, 0.4065], ["Si", 0.1667, 0.1667, 0.4065], ["Si", 0.3333, 0.5, 0.4065], ["Si", 0.5, 0.8333, 0.4065], ["Si", 0.5, 0.3333, 0.4065], ["Si", 0.6667, 0.6667, 0.4065], ["Si", 0.8333, 0.0, 0.4065], ["Si", 0.6667, 0.1667, 0.4065], ["Si", 0.8333, 0.5, 0.4065], ["Si", 0.0, 0.8333, 0.4065], ["Si", 0.0, 0.3333, 0.4065], ["C", 1.0, 0.5, 0.3937], ["C", 0.1667, 0.8333, 0.3937], ["C", 0.0, 0.0, 0.3937], ["C", 0.1667, 0.3333, 0.3937], ["C", 0.3333, 0.6667, 0.3937], ["C", 0.3333, 0.1667, 0.3937], ["C", 0.5, 0.5, 0.3937], ["C", 0.6667, 0.8333, 0.3937], ["C", 0.5, 1.0, 0.3937], ["C", 0.6667, 0.3333, 0.3937], ["C", 0.8333, 0.6667, 0.3937], ["C", 0.8333, 0.1667, 0.3937], ["Si", 1.0, 0.5, 0.3549], ["Si", 0.1667, 0.8333, 0.3549], ["Si", 0.0, 0.0, 0.3549], ["Si", 0.1667, 0.3333, 0.3549], ["Si", 0.3333, 0.6667, 0.3549], ["Si", 0.3333, 0.1667, 0.3549], ["Si", 0.5, 0.5, 0.3549], ["Si", 0.6667, 0.8333, 0.3549], ["Si", 0.5, 1.0, 0.3549], ["Si", 0.6667, 0.3333, 0.3549], ["Si", 0.8333, 0.6667, 0.3549], ["Si", 0.8333, 0.1667, 0.3549], ["C", 0.1667, 0.6667, 0.342], ["C", 0.3333, 0.0, 0.342], ["C", 0.1667, 0.1667, 0.342], ["C", 0.3333, 0.5, 0.342], ["C", 0.5, 0.8333, 0.342], ["C", 0.5, 0.3333, 0.342], ["C", 0.6667, 0.6667, 0.342], ["C", 0.8333, 0.0, 0.342], ["C", 0.6667, 0.1667, 0.342], ["C", 0.8333, 0.5, 0.342], ["C", 0.0, 0.8333, 0.342], ["C", 0.0, 0.3333, 0.342], ["H", 0.1667, 0.6667, 0.3201], ["H", 0.3333, 0.0, 0.3201], ["H", 0.1667, 0.1667, 0.3201], ["H", 0.3333, 0.5, 0.3201], ["H", 0.5, 0.8333, 0.3201], ["H", 0.5, 0.3333, 0.3201], ["H", 0.6667, 0.6667, 0.3201], ["H", 0.8333, 0.0, 0.3201], ["H", 0.6667, 0.1667, 0.3201], ["H", 0.8333, 0.5, 0.3201], ["H", 0.0, 0.8333, 0.3201], ["H", 0.0, 0.3333, 0.3201], ["Si", 0.0073, 0.509, 0.0011], ["Si", 0.1709, 0.8393, 0.0013], ["Si", 0.0044, 0.9998, 0.9979], ["Si", 0.1684, 0.3349, 0.0066], ["Si", 0.3365, 0.675, 0.0005], ["Si", 0.3376, 0.1678, 0.0012], ["Si", 0.503, 0.502, 0.9968], ["Si", 0.6632, 0.8358, 0.9977], ["Si", 0.5001, 0.9999, 0.0021], ["Si", 0.6655, 0.3323, 0.0014], ["Si", 0.8406, 0.6646, 0.9979], ["Si", 0.8299, 0.1728, 0.9978], ["C", 0.1711, 0.6726, 0.014], ["C", 0.336, 0.0031, 0.0147], ["C", 0.1675, 0.1673, 0.0129], ["C", 0.3361, 0.5036, 0.0115], ["C", 0.5028, 0.8343, 0.0146], ["C", 0.5006, 0.3377, 0.0126], ["C", 0.6708, 0.669, 0.0097], ["C", 0.8359, 0.0042, 0.0092], ["C", 0.6673, 0.1672, 0.0139], ["C", 0.8356, 0.4997, 0.0132], ["C", 0.9999, 0.8342, 0.0127], ["C", 0.001, 0.3359, 0.012], ["Si", 0.1676, 0.6685, 0.0521], ["Si", 0.334, 0.0004, 0.0524], ["Si", 0.1664, 0.1658, 0.0522], ["Si", 0.3349, 0.5013, 0.0517], ["Si", 0.5007, 0.8336, 0.0521], ["Si", 0.5004, 0.3346, 0.0514], ["Si", 0.6678, 0.6671, 0.0501], ["Si", 0.8332, 0.0002, 0.0501], ["Si", 0.6668, 0.1664, 0.0519], ["Si", 0.8337, 0.5006, 0.0516], ["Si", 0.999, 0.833, 0.0513], ["Si", 0.9991, 0.3333, 0.052], ["C", 0.1667, 0.5, 0.0643], ["C", 0.3333, 0.8333, 0.0643], ["C", 0.1667, 1.0, 0.0643], ["C", 0.3333, 0.3333, 0.0643], ["C", 0.5, 0.6667, 0.0643], ["C", 0.5, 0.1667, 0.0643], ["C", 0.6667, 0.5, 0.0643], ["C", 0.8333, 0.8333, 0.0643], ["C", 0.6667, 1.0, 0.0643], ["C", 0.8333, 0.3333, 0.0643], ["C", 0.0, 0.6667, 0.0643], ["C", 0.0, 0.1667, 0.0643], ["Si", 0.1667, 0.5, 0.1031], ["Si", 0.3333, 0.8333, 0.1031], ["Si", 0.1667, 1.0, 0.1031], ["Si", 0.3333, 0.3333, 0.1031], ["Si", 0.5, 0.6667, 0.1031], ["Si", 0.5, 0.1667, 0.1031], ["Si", 0.6667, 0.5, 0.1031], ["Si", 0.8333, 0.8333, 0.1031], ["Si", 0.6667, 1.0, 0.1031], ["Si", 0.8333, 0.3333, 0.1031], ["Si", 0.0, 0.6667, 0.1031], ["Si", 0.0, 0.1667, 0.1031], ["C", 0.1667, 0.6667, 0.116], ["C", 0.3333, 0.0, 0.116], ["C", 0.1667, 0.1667, 0.116], ["C", 0.3333, 0.5, 0.116], ["C", 0.5, 0.8333, 0.116], ["C", 0.5, 0.3333, 0.116], ["C", 0.6667, 0.6667, 0.116], ["C", 0.8333, 0.0, 0.116], ["C", 0.6667, 0.1667, 0.116], ["C", 0.8333, 0.5, 0.116], ["C", 0.0, 0.8333, 0.116], ["C", 0.0, 0.3333, 0.116], ["Si", 0.1667, 0.6667, 0.1547], ["Si", 0.3333, 0.0, 0.1547], ["Si", 0.1667, 0.1667, 0.1547], ["Si", 0.3333, 0.5, 0.1547], ["Si", 0.5, 0.8333, 0.1547], ["Si", 0.5, 0.3333, 0.1547], ["Si", 0.6667, 0.6667, 0.1547], ["Si", 0.8333, 0.0, 0.1547], ["Si", 0.6667, 0.1667, 0.1547], ["Si", 0.8333, 0.5, 0.1547], ["Si", 0.0, 0.8333, 0.1547], ["Si", 0.0, 0.3333, 0.1547], ["C", 1.0, 0.5, 0.1674], ["C", 0.1667, 0.8333, 0.1674], ["C", 0.0, 0.0, 0.1674], ["C", 0.1667, 0.3333, 0.1674], ["C", 0.3333, 0.6667, 0.1674], ["C", 0.3333, 0.1667, 0.1674], ["C", 0.5, 0.5, 0.1674], ["C", 0.6667, 0.8333, 0.1674], ["C", 0.5, 1.0, 0.1674], ["C", 0.6667, 0.3333, 0.1674], ["C", 0.8333, 0.6667, 0.1674], ["C", 0.8333, 0.1667, 0.1674], ["Si", 1.0, 0.5, 0.2062], ["Si", 0.1667, 0.8333, 0.2062], ["Si", 0.0, 0.0, 0.2062], ["Si", 0.1667, 0.3333, 0.2062], ["Si", 0.3333, 0.6667, 0.2062], ["Si", 0.3333, 0.1667, 0.2062], ["Si", 0.5, 0.5, 0.2062], ["Si", 0.6667, 0.8333, 0.2062], ["Si", 0.5, 1.0, 0.2062], ["Si", 0.6667, 0.3333, 0.2062], ["Si", 0.8333, 0.6667, 0.2062], ["Si", 0.8333, 0.1667, 0.2062], ["C", 0.1667, 0.6667, 0.2191], ["C", 0.3333, 0.0, 0.2191], ["C", 0.1667, 0.1667, 0.2191], ["C", 0.3333, 0.5, 0.2191], ["C", 0.5, 0.8333, 0.2191], ["C", 0.5, 0.3333, 0.2191], ["C", 0.6667, 0.6667, 0.2191], ["C", 0.8333, 0.0, 0.2191], ["C", 0.6667, 0.1667, 0.2191], ["C", 0.8333, 0.5, 0.2191], ["C", 0.0, 0.8333, 0.2191], ["C", 0.0, 0.3333, 0.2191], ["H", 0.1667, 0.6667, 0.241], ["H", 0.3333, 0.0, 0.241], ["H", 0.1667, 0.1667, 0.241], ["H", 0.3333, 0.5, 0.241], ["H", 0.5, 0.8333, 0.241], ["H", 0.5, 0.3333, 0.241], ["H", 0.6667, 0.6667, 0.241], ["H", 0.8333, 0.0, 0.241], ["H", 0.6667, 0.1667, 0.241], ["H", 0.8333, 0.5, 0.241], ["H", 0.0, 0.8333, 0.241], ["H", 0.0, 0.3333, 0.241], ["O", 0.8613, 0.5925, 0.8838], ["Si", 0.5123, 0.0062, 0.6268], ["O", 0.8153, 0.6925, 0.8039], ["O", 0.1297, 0.6248, 0.8742], ["O", 0.3616, 0.5527, 0.6381], ["O", 0.6499, 0.5679, 0.9167], ["O", 0.747, 0.4565, 0.7741], ["Si", 0.8981, 0.028, 0.7921], ["Si", 0.7361, 0.2694, 0.946], ["O", 0.4962, 0.5035, 0.9639], ["Si", 0.1839, 0.9752, 0.8596], ["O", 0.3501, 0.6973, 0.9677], ["Si", 0.4833, 0.9969, 0.8488], ["O", 0.7225, 0.3014, 0.7277], ["Si", 0.9833, 0.183, 0.6069], ["O", 0.4174, 0.0753, 0.6381], ["Si", 0.1888, 0.0035, 0.9529], ["O", 0.8446, 0.4245, 0.9315], ["Si", 0.841, 0.6294, 0.7769], ["Si", 0.7363, 0.7972, 0.7456], ["Si", 0.4406, 0.3939, 0.8261], ["O", 0.4179, 0.8935, 0.7692], ["O", 0.4621, 0.843, 0.6363], ["Si", 0.6952, 0.5562, 0.8856], ["O", 0.8698, 0.556, 0.6381], ["Si", 0.031, 0.6837, 0.8893], ["O", 0.5114, 0.0121, 0.5939], ["O", 0.1722, 0.0614, 0.6406], ["O", 0.5672, 0.6945, 0.7457], ["O", 0.0516, 0.6867, 0.9226], ["O", 0.3172, 0.0738, 0.7821], ["O", 0.6552, 0.3199, 0.9686], ["Dy", 0.4265, 0.7742, 0.7368], ["O", 0.3976, 0.5592, 0.9168], ["O", 0.8043, 0.8951, 0.7177], ["O", 0.1616, 0.957, 0.827], ["Dy", 0.0169, 0.7218, 0.7191], ["O", 0.1423, 0.2906, 0.742], ["Si", 0.659, 0.3198, 0.8491], ["O", 0.0299, 0.5322, 0.9684], ["O", 0.3325, 0.1672, 0.595], ["O", 0.4721, 0.4871, 0.5937], ["O", 0.0717, 0.8401, 0.8767], ["O", 0.3472, 0.002, 0.8663], ["O", 0.3668, 0.3918, 0.8562], ["O", 0.5916, 0.1791, 0.7737], ["O", 0.8208, 0.4028, 0.8386], ["O", 0.6904, 0.8135, 0.5956], ["Si", 0.4567, 0.3313, 0.7128], ["Si", 0.485, 0.8433, 0.953], ["Dy", 0.0424, 0.4752, 0.8353], ["O", 0.5208, 0.3505, 0.7436], ["O", 0.1866, 0.6616, 0.7392], ["O", 0.7993, 0.047, 0.679], ["Si", 0.2127, 0.2787, 0.7127], ["O", 0.6264, 0.609, 0.635], ["Dy", 0.3715, 0.6967, 0.8904], ["O", 0.408, 0.3277, 0.6385], ["O", 0.6873, 0.3645, 0.5951], ["O", 0.881, 0.8411, 0.6367], ["O", 0.6317, 0.8405, 0.9648], ["O", 0.543, 0.3223, 0.8269], ["O", 0.0507, 0.0281, 0.7864], ["O", 0.617, 0.3801, 0.877], ["O", 0.3217, 0.6691, 0.5954], ["Si", 0.7558, 0.0189, 0.7116], ["O", 0.0072, 0.6693, 0.7699], ["O", 0.8661, 0.5401, 0.6998], ["Si", 0.202, 0.2601, 0.8508], ["O", 0.8134, 0.6495, 0.5942], ["O", 0.4891, 0.5385, 0.8106], ["O", 0.9914, 0.042, 0.5951], ["O", 0.4558, 0.8509, 0.9216], ["Dy", 0.005, 0.0132, 0.6699], ["O", 0.1899, 0.6666, 0.6443], ["Si", 0.4835, 0.4851, 0.9296], ["O", 0.1496, 0.8331, 0.5969], ["Si", 0.808, 0.1703, 0.6578], ["O", 0.463, 0.0117, 0.8169], ["O", 0.1722, 0.1179, 0.8678], ["O", 0.6125, 0.1551, 0.8591], ["Si", 0.9833, 0.2624, 0.7515], ["O", 0.0407, 0.0044, 0.9651], ["O", 0.9857, 0.4137, 0.755], ["Dy", 0.0723, 0.7783, 0.6405], ["O", 0.4125, 0.3191, 0.9222], ["O", 0.5883, 0.9574, 0.7155], ["O", 0.9511, 0.1907, 0.6395], ["O", 0.1766, 0.8588, 0.9684], ["O", 0.2965, 0.18, 0.7135], ["O", 0.6282, 0.1626, 0.9242], ["Si", 0.449, 0.0355, 0.7846], ["O", 0.8624, 0.1563, 0.7301], ["Si", 0.0934, 0.5765, 0.7666], ["Si", 0.9459, 0.5792, 0.9461], ["O", 0.7767, 0.9075, 0.7715], ["O", 0.3751, 0.4287, 0.7085], ["O", 0.0604, 0.8525, 0.6846], ["O", 0.823, 0.2056, 0.9652], ["O", 0.2298, 0.0104, 0.922], ["O", 0.5812, 0.3503, 0.6911], ["O", 0.9713, 0.5035, 0.5931], ["O", 0.3209, 0.147, 0.9686], ["Si", 0.7517, 0.7384, 0.6174], ["O", 0.9395, 0.1901, 0.7821], ["O", 0.6605, 0.6503, 0.8645], ["O", 0.2629, 0.236, 0.8179], ["O", 0.0934, 0.2198, 0.6898], ["O", 0.491, 0.856, 0.857], ["O", 0.8016, 0.293, 0.676], ["Si", 0.3305, 0.1582, 0.6283], ["O", 0.1336, 0.321, 0.5952], ["O", 0.8652, 0.6487, 0.9649], ["O", 0.1468, 0.5651, 0.7967], ["O", 0.4946, 0.9845, 0.969], ["O", 0.8433, 0.1773, 0.5924], ["O", 0.0879, 0.311, 0.8494], ["Dy", 0.6756, 0.7478, 0.8255], ["Si", 0.6466, 0.3201, 0.7547], ["Si", 0.7456, 0.3743, 0.6972], ["O", 0.827, 0.7103, 0.7483], ["Si", 0.3264, 0.6799, 0.6291], ["O", 0.8344, 0.9806, 0.822], ["Si", 0.1968, 0.0688, 0.8018], ["Si", 0.4606, 0.4887, 0.627], ["O", 0.6748, 0.107, 0.6374], ["Si", 0.8338, 0.5029, 0.608], ["Dy", 0.4474, 0.1607, 0.906]]}, "structure_after_r2scan": {"lattice_angstrom": [[9.228, 5.328, 0.0], [-9.228, 5.328, 0.0], [0.0, 0.0, 48.837]], "sites_fractional": [["Si", 0.997, 0.5009, 0.5597], ["Si", 0.1631, 0.8324, 0.564], ["Si", 0.9983, 0.0061, 0.5617], ["Si", 0.1622, 0.3328, 0.5612], ["Si", 0.329, 0.666, 0.5622], ["Si", 0.3319, 0.1637, 0.5618], ["Si", 0.4917, 0.4947, 0.5608], ["Si", 0.6688, 0.8289, 0.5621], ["Si", 0.4999, 0.9993, 0.5612], ["Si", 0.6662, 0.3356, 0.5609], ["Si", 0.8292, 0.6655, 0.5589], ["Si", 0.8307, 0.1675, 0.5594], ["C", 0.1648, 0.6678, 0.5487], ["C", 0.3313, 0.9973, 0.5491], ["C", 0.1672, 0.1678, 0.5486], ["C", 0.3283, 0.4993, 0.5486], ["C", 0.5008, 0.8312, 0.5498], ["C", 0.4977, 0.3313, 0.5486], ["C", 0.6613, 0.662, 0.548], ["C", 0.8296, 0.9984, 0.548], ["C", 0.6645, 0.1681, 0.5483], ["C", 0.8309, 0.5009, 0.5469], ["C", 0.9971, 0.836, 0.5497], ["C", 0.9982, 0.3345, 0.5474], ["Si", 0.1667, 0.6673, 0.5101], ["Si", 0.3326, 0.9989, 0.5103], ["Si", 0.1669, 0.1668, 0.5099], ["Si", 0.3318, 0.4996, 0.5099], ["Si", 0.5003, 0.8327, 0.5103], ["Si", 0.4996, 0.3326, 0.5098], ["Si", 0.6654, 0.6657, 0.5094], ["Si", 0.8323, 0.9991, 0.5096], ["Si", 0.6661, 0.1671, 0.5096], ["Si", 0.8327, 0.5, 0.5089], ["Si", 0.0001, 0.8344, 0.5102], ["Si", 0.0003, 0.3339, 0.5093], ["C", 0.1667, 0.5, 0.4968], ["C", 0.3333, 0.8333, 0.4968], ["C", 0.1667, 1.0, 0.4968], ["C", 0.3333, 0.3333, 0.4968], ["C", 0.5, 0.6667, 0.4968], ["C", 0.5, 0.1667, 0.4968], ["C", 0.6667, 0.5, 0.4968], ["C", 0.8333, 0.8333, 0.4968], ["C", 0.6667, 1.0, 0.4968], ["C", 0.8333, 0.3333, 0.4968], ["C", 0.0, 0.6667, 0.4968], ["C", 0.0, 0.1667, 0.4968], ["Si", 0.1667, 0.5, 0.458], ["Si", 0.3333, 0.8333, 0.458], ["Si", 0.1667, 1.0, 0.458], ["Si", 0.3333, 0.3333, 0.458], ["Si", 0.5, 0.6667, 0.458], ["Si", 0.5, 0.1667, 0.458], ["Si", 0.6667, 0.5, 0.458], ["Si", 0.8333, 0.8333, 0.458], ["Si", 0.6667, 1.0, 0.458], ["Si", 0.8333, 0.3333, 0.458], ["Si", 0.0, 0.6667, 0.458], ["Si", 0.0, 0.1667, 0.458], ["C", 0.1667, 0.6667, 0.4451], ["C", 0.3333, 0.0, 0.4451], ["C", 0.1667, 0.1667, 0.4451], ["C", 0.3333, 0.5, 0.4451], ["C", 0.5, 0.8333, 0.4451], ["C", 0.5, 0.3333, 0.4451], ["C", 0.6667, 0.6667, 0.4451], ["C", 0.8333, 0.0, 0.4451], ["C", 0.6667, 0.1667, 0.4451], ["C", 0.8333, 0.5, 0.4451], ["C", 0.0, 0.8333, 0.4451], ["C", 0.0, 0.3333, 0.4451], ["Si", 0.1667, 0.6667, 0.4065], ["Si", 0.3333, 0.0, 0.4065], ["Si", 0.1667, 0.1667, 0.4065], ["Si", 0.3333, 0.5, 0.4065], ["Si", 0.5, 0.8333, 0.4065], ["Si", 0.5, 0.3333, 0.4065], ["Si", 0.6667, 0.6667, 0.4065], ["Si", 0.8333, 0.0, 0.4065], ["Si", 0.6667, 0.1667, 0.4065], ["Si", 0.8333, 0.5, 0.4065], ["Si", 0.0, 0.8333, 0.4065], ["Si", 0.0, 0.3333, 0.4065], ["C", 1.0, 0.5, 0.3937], ["C", 0.1667, 0.8333, 0.3937], ["C", 0.0, 0.0, 0.3937], ["C", 0.1667, 0.3333, 0.3937], ["C", 0.3333, 0.6667, 0.3937], ["C", 0.3333, 0.1667, 0.3937], ["C", 0.5, 0.5, 0.3937], ["C", 0.6667, 0.8333, 0.3937], ["C", 0.5, 1.0, 0.3937], ["C", 0.6667, 0.3333, 0.3937], ["C", 0.8333, 0.6667, 0.3937], ["C", 0.8333, 0.1667, 0.3937], ["Si", 1.0, 0.5, 0.3549], ["Si", 0.1667, 0.8333, 0.3549], ["Si", 0.0, 0.0, 0.3549], ["Si", 0.1667, 0.3333, 0.3549], ["Si", 0.3333, 0.6667, 0.3549], ["Si", 0.3333, 0.1667, 0.3549], ["Si", 0.5, 0.5, 0.3549], ["Si", 0.6667, 0.8333, 0.3549], ["Si", 0.5, 1.0, 0.3549], ["Si", 0.6667, 0.3333, 0.3549], ["Si", 0.8333, 0.6667, 0.3549], ["Si", 0.8333, 0.1667, 0.3549], ["C", 0.1667, 0.6667, 0.342], ["C", 0.3333, 0.0, 0.342], ["C", 0.1667, 0.1667, 0.342], ["C", 0.3333, 0.5, 0.342], ["C", 0.5, 0.8333, 0.342], ["C", 0.5, 0.3333, 0.342], ["C", 0.6667, 0.6667, 0.342], ["C", 0.8333, 0.0, 0.342], ["C", 0.6667, 0.1667, 0.342], ["C", 0.8333, 0.5, 0.342], ["C", 0.0, 0.8333, 0.342], ["C", 0.0, 0.3333, 0.342], ["H", 0.1667, 0.6667, 0.3201], ["H", 0.3333, 0.0, 0.3201], ["H", 0.1667, 0.1667, 0.3201], ["H", 0.3333, 0.5, 0.3201], ["H", 0.5, 0.8333, 0.3201], ["H", 0.5, 0.3333, 0.3201], ["H", 0.6667, 0.6667, 0.3201], ["H", 0.8333, 0.0, 0.3201], ["H", 0.6667, 0.1667, 0.3201], ["H", 0.8333, 0.5, 0.3201], ["H", 0.0, 0.8333, 0.3201], ["H", 0.0, 0.3333, 0.3201], ["Si", 0.0074, 0.5065, 0.0012], ["Si", 0.1704, 0.8369, 0.0012], ["Si", 0.0039, 0.9978, 0.9978], ["Si", 0.1687, 0.3333, 0.0063], ["Si", 0.3361, 0.6722, 0.0004], ["Si", 0.337, 0.1653, 0.0009], ["Si", 0.5043, 0.499, 0.9964], ["Si", 0.6635, 0.8339, 0.9976], ["Si", 0.4996, 0.9978, 0.0019], ["Si", 0.6652, 0.3294, 0.0011], ["Si", 0.8408, 0.6622, 0.9976], ["Si", 0.8302, 0.1703, 0.9981], ["C", 0.1711, 0.6706, 0.0139], ["C", 0.3358, 0.0011, 0.0145], ["C", 0.1674, 0.1658, 0.0128], ["C", 0.3372, 0.5017, 0.0111], ["C", 0.5027, 0.8326, 0.0144], ["C", 0.5007, 0.3351, 0.0124], ["C", 0.6711, 0.6673, 0.0094], ["C", 0.8359, 0.0022, 0.0092], ["C", 0.667, 0.1649, 0.0138], ["C", 0.835, 0.4973, 0.013], ["C", 0.9996, 0.832, 0.0126], ["C", 0.0011, 0.3339, 0.0122], ["Si", 0.1678, 0.6684, 0.0519], ["Si", 0.3341, 0.0001, 0.0522], ["Si", 0.1663, 0.1657, 0.0521], ["Si", 0.335, 0.5008, 0.0516], ["Si", 0.5005, 0.8333, 0.052], ["Si", 0.5003, 0.334, 0.0512], ["Si", 0.668, 0.6667, 0.0499], ["Si", 0.8331, 0.9997, 0.0501], ["Si", 0.6666, 0.1657, 0.0518], ["Si", 0.8336, 0.5002, 0.0514], ["Si", 0.9988, 0.8325, 0.0511], ["Si", 0.9991, 0.3329, 0.052], ["C", 0.1667, 0.5, 0.0643], ["C", 0.3333, 0.8333, 0.0643], ["C", 0.1667, 1.0, 0.0643], ["C", 0.3333, 0.3333, 0.0643], ["C", 0.5, 0.6667, 0.0643], ["C", 0.5, 0.1667, 0.0643], ["C", 0.6667, 0.5, 0.0643], ["C", 0.8333, 0.8333, 0.0643], ["C", 0.6667, 1.0, 0.0643], ["C", 0.8333, 0.3333, 0.0643], ["C", 0.0, 0.6667, 0.0643], ["C", 0.0, 0.1667, 0.0643], ["Si", 0.1667, 0.5, 0.1031], ["Si", 0.3333, 0.8333, 0.1031], ["Si", 0.1667, 1.0, 0.1031], ["Si", 0.3333, 0.3333, 0.1031], ["Si", 0.5, 0.6667, 0.1031], ["Si", 0.5, 0.1667, 0.1031], ["Si", 0.6667, 0.5, 0.1031], ["Si", 0.8333, 0.8333, 0.1031], ["Si", 0.6667, 1.0, 0.1031], ["Si", 0.8333, 0.3333, 0.1031], ["Si", 0.0, 0.6667, 0.1031], ["Si", 0.0, 0.1667, 0.1031], ["C", 0.1667, 0.6667, 0.116], ["C", 0.3333, 0.0, 0.116], ["C", 0.1667, 0.1667, 0.116], ["C", 0.3333, 0.5, 0.116], ["C", 0.5, 0.8333, 0.116], ["C", 0.5, 0.3333, 0.116], ["C", 0.6667, 0.6667, 0.116], ["C", 0.8333, 0.0, 0.116], ["C", 0.6667, 0.1667, 0.116], ["C", 0.8333, 0.5, 0.116], ["C", 0.0, 0.8333, 0.116], ["C", 0.0, 0.3333, 0.116], ["Si", 0.1667, 0.6667, 0.1547], ["Si", 0.3333, 0.0, 0.1547], ["Si", 0.1667, 0.1667, 0.1547], ["Si", 0.3333, 0.5, 0.1547], ["Si", 0.5, 0.8333, 0.1547], ["Si", 0.5, 0.3333, 0.1547], ["Si", 0.6667, 0.6667, 0.1547], ["Si", 0.8333, 0.0, 0.1547], ["Si", 0.6667, 0.1667, 0.1547], ["Si", 0.8333, 0.5, 0.1547], ["Si", 0.0, 0.8333, 0.1547], ["Si", 0.0, 0.3333, 0.1547], ["C", 1.0, 0.5, 0.1674], ["C", 0.1667, 0.8333, 0.1674], ["C", 0.0, 0.0, 0.1674], ["C", 0.1667, 0.3333, 0.1674], ["C", 0.3333, 0.6667, 0.1674], ["C", 0.3333, 0.1667, 0.1674], ["C", 0.5, 0.5, 0.1674], ["C", 0.6667, 0.8333, 0.1674], ["C", 0.5, 1.0, 0.1674], ["C", 0.6667, 0.3333, 0.1674], ["C", 0.8333, 0.6667, 0.1674], ["C", 0.8333, 0.1667, 0.1674], ["Si", 1.0, 0.5, 0.2062], ["Si", 0.1667, 0.8333, 0.2062], ["Si", 0.0, 0.0, 0.2062], ["Si", 0.1667, 0.3333, 0.2062], ["Si", 0.3333, 0.6667, 0.2062], ["Si", 0.3333, 0.1667, 0.2062], ["Si", 0.5, 0.5, 0.2062], ["Si", 0.6667, 0.8333, 0.2062], ["Si", 0.5, 1.0, 0.2062], ["Si", 0.6667, 0.3333, 0.2062], ["Si", 0.8333, 0.6667, 0.2062], ["Si", 0.8333, 0.1667, 0.2062], ["C", 0.1667, 0.6667, 0.2191], ["C", 0.3333, 0.0, 0.2191], ["C", 0.1667, 0.1667, 0.2191], ["C", 0.3333, 0.5, 0.2191], ["C", 0.5, 0.8333, 0.2191], ["C", 0.5, 0.3333, 0.2191], ["C", 0.6667, 0.6667, 0.2191], ["C", 0.8333, 0.0, 0.2191], ["C", 0.6667, 0.1667, 0.2191], ["C", 0.8333, 0.5, 0.2191], ["C", 0.0, 0.8333, 0.2191], ["C", 0.0, 0.3333, 0.2191], ["H", 0.1667, 0.6667, 0.241], ["H", 0.3333, 0.0, 0.241], ["H", 0.1667, 0.1667, 0.241], ["H", 0.3333, 0.5, 0.241], ["H", 0.5, 0.8333, 0.241], ["H", 0.5, 0.3333, 0.241], ["H", 0.6667, 0.6667, 0.241], ["H", 0.8333, 0.0, 0.241], ["H", 0.6667, 0.1667, 0.241], ["H", 0.8333, 0.5, 0.241], ["H", 0.0, 0.8333, 0.241], ["H", 0.0, 0.3333, 0.241], ["O", 0.8665, 0.5643, 0.8825], ["Si", 0.5179, 0.9994, 0.6267], ["O", 0.8308, 0.6709, 0.8038], ["O", 0.1348, 0.6074, 0.8746], ["O", 0.3631, 0.5459, 0.6378], ["O", 0.6592, 0.5478, 0.9158], ["O", 0.7535, 0.4317, 0.7747], ["Si", 0.9041, 0.0006, 0.7921], ["Si", 0.7366, 0.2629, 0.946], ["O", 0.5032, 0.4957, 0.9634], ["Si", 0.1877, 0.9539, 0.8589], ["O", 0.3506, 0.6931, 0.9674], ["Si", 0.4838, 0.9682, 0.8485], ["O", 0.7244, 0.2736, 0.7287], ["Si", 0.9867, 0.1781, 0.6069], ["O", 0.432, 0.0785, 0.6377], ["Si", 0.1857, 0.9988, 0.9527], ["O", 0.8459, 0.4176, 0.9316], ["Si", 0.8492, 0.6047, 0.7765], ["Si", 0.7421, 0.772, 0.7455], ["Si", 0.4509, 0.3676, 0.8246], ["O", 0.4281, 0.8687, 0.7673], ["O", 0.4589, 0.8344, 0.6362], ["Si", 0.7, 0.5273, 0.8847], ["O", 0.8687, 0.5468, 0.638], ["Si", 0.0335, 0.6651, 0.889], ["O", 0.517, 0.0066, 0.5939], ["O", 0.1801, 0.0504, 0.6407], ["O", 0.5733, 0.6692, 0.7448], ["O", 0.0526, 0.6762, 0.9223], ["O", 0.3204, 0.0413, 0.7814], ["O", 0.6543, 0.3134, 0.9683], ["Dy", 0.4305, 0.7443, 0.7347], ["O", 0.4118, 0.5508, 0.9162], ["O", 0.8117, 0.8725, 0.7179], ["O", 0.165, 0.9328, 0.8263], ["Dy", 0.0241, 0.7017, 0.7186], ["O", 0.1442, 0.2615, 0.743], ["Si", 0.6638, 0.2898, 0.8487], ["O", 0.0306, 0.5277, 0.9685], ["O", 0.3351, 0.1623, 0.5949], ["O", 0.4729, 0.4831, 0.5936], ["O", 0.0717, 0.8195, 0.8758], ["O", 0.3497, 0.9778, 0.866], ["O", 0.3764, 0.371, 0.8541], ["O", 0.5975, 0.1529, 0.7753], ["O", 0.8253, 0.3738, 0.838], ["O", 0.6929, 0.81, 0.5955], ["Si", 0.46, 0.306, 0.7145], ["Si", 0.4856, 0.8397, 0.9531], ["Dy", 0.0488, 0.4556, 0.8354], ["O", 0.5226, 0.3211, 0.7454], ["O", 0.1907, 0.634, 0.7384], ["O", 0.8094, 0.0296, 0.6789], ["Si", 0.2179, 0.2561, 0.7138], ["O", 0.6283, 0.6041, 0.6347], ["Dy", 0.3693, 0.6835, 0.8917], ["O", 0.4113, 0.3223, 0.6382], ["O", 0.6876, 0.3596, 0.5947], ["O", 0.8846, 0.8353, 0.6363], ["O", 0.6325, 0.8382, 0.9646], ["O", 0.5459, 0.2884, 0.8265], ["O", 0.0576, 0.0043, 0.7851], ["O", 0.621, 0.3503, 0.8766], ["O", 0.3214, 0.6628, 0.5951], ["Si", 0.761, 0.9942, 0.7114], ["O", 0.0138, 0.6436, 0.7689], ["O", 0.8676, 0.5163, 0.7013], ["Si", 0.2115, 0.2405, 0.849], ["O", 0.8148, 0.645, 0.5942], ["O", 0.5056, 0.5099, 0.8079], ["O", 0.9938, 0.0378, 0.5948], ["O", 0.455, 0.845, 0.9216], ["Dy", 0.013, 0.9976, 0.6701], ["O", 0.1876, 0.6534, 0.6439], ["Si", 0.4938, 0.4734, 0.9292], ["O", 0.1524, 0.8289, 0.5966], ["Si", 0.8142, 0.1535, 0.6583], ["O", 0.4594, 0.9724, 0.8165], ["O", 0.1824, 0.1, 0.8666], ["O", 0.6171, 0.1245, 0.8579], ["Si", 0.9853, 0.2347, 0.752], ["O", 0.0385, 0.0009, 0.9649], ["O", 0.9896, 0.387, 0.7549], ["Dy", 0.0721, 0.7664, 0.6393], ["O", 0.4194, 0.3068, 0.9218], ["O", 0.5924, 0.9297, 0.714], ["O", 0.9577, 0.1827, 0.6396], ["O", 0.1749, 0.8549, 0.9682], ["O", 0.2993, 0.1553, 0.7146], ["O", 0.6312, 0.1551, 0.9241], ["Si", 0.4534, 0.0048, 0.7842], ["O", 0.8654, 0.1305, 0.7302], ["Si", 0.0986, 0.55, 0.766], ["Si", 0.9459, 0.5727, 0.9462], ["O", 0.7811, 0.8779, 0.772], ["O", 0.3808, 0.4053, 0.7104], ["O", 0.0621, 0.8317, 0.6839], ["O", 0.8237, 0.2005, 0.9654], ["O", 0.2254, 0.0018, 0.9219], ["O", 0.5832, 0.3251, 0.6925], ["O", 0.9722, 0.5012, 0.5928], ["O", 0.3179, 0.1425, 0.9683], ["Si", 0.7536, 0.7341, 0.6171], ["O", 0.939, 0.1606, 0.7822], ["O", 0.6664, 0.6165, 0.8626], ["O", 0.2704, 0.2115, 0.8163], ["O", 0.1035, 0.2046, 0.6902], ["O", 0.489, 0.8274, 0.8577], ["O", 0.8057, 0.2732, 0.677], ["Si", 0.337, 0.1528, 0.6281], ["O", 0.1356, 0.317, 0.595], ["O", 0.8661, 0.6444, 0.9646], ["O", 0.1514, 0.5402, 0.7963], ["O", 0.4929, 0.9805, 0.9688], ["O", 0.8472, 0.1749, 0.5927], ["O", 0.0975, 0.2916, 0.8474], ["Dy", 0.6859, 0.7198, 0.8246], ["Si", 0.6506, 0.2929, 0.756], ["Si", 0.7477, 0.3503, 0.6987], ["O", 0.8327, 0.685, 0.7481], ["Si", 0.3257, 0.6709, 0.6286], ["O", 0.8458, 0.9529, 0.8222], ["Si", 0.2026, 0.0434, 0.8009], ["Si", 0.4628, 0.483, 0.6267], ["O", 0.6806, 0.0889, 0.6381], ["Si", 0.8333, 0.496, 0.6078], ["Dy", 0.4459, 0.1422, 0.9058]]}, "definitions": "The barrier for holes is the channel's valence edge less the insulator's, and that for electrons is the insulator's conduction edge less the channel's. By our own rule, the glass's valence edge passes over one filled level for every 20 anions, which in oxides usually puts it 0.2 to 0.7 eV under the highest, and with nitrogen can put it further. Its conduction edge passes over up to as many empty levels that are spread over fewer than ten atoms.", "run_times": ["r²SCAN and HSE06 on the channel's crystal in our DFT code (8 atoms): 8 s on 16 vCPUs (Intel Xeon).", "melt, quench and vibrations of the glass with PET-MAD, 6 runs (116 atoms): 1,888 to 2,020 s each on 4 vCPUs (AMD EPYC).", "r²SCAN relaxation of the glass in our DFT code, 6 runs (116 atoms): 242 to 491 s each on 16 vCPUs (AMD EPYC, Intel Xeon).", "levels of the glass in our DFT code, once with HSE06 and twice with dielectric-dependent PBE0, 6 runs (116 atoms): 271 to 498 s each on 16 vCPUs (AMD EPYC, Intel Xeon).", "melt and quench of the insulator on the channel with PET-MAD, 10 runs (296 atoms): 737 to 2,373 s each on 16 vCPUs (AMD EPYC, Intel Xeon).", "r²SCAN relaxation of the stack in our DFT code, 10 runs (392 atoms): 191 to 726 s each on 16 vCPUs (AMD EPYC, Intel Xeon)."]}